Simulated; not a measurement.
{"formula": "Y3WO6(BO3)", "space_group": "P6_3", "property": "refractive index and optical absorption", "method": {"name": "r²SCAN by independent particles, moved to HSE06's gap, without excitons, local fields, phonons or spin–orbit coupling", "program": "dft", "known_error": "In our tests on 54 crystals with direct gaps over 1.2 eV, it missed the refractive index measured below the gap by 3% on average, while Abbe numbers were about a quarter too high, and absorption near the edge was often only half the measured."}, "notes": ["If p, d or f levels of W form a band edge, spin–orbit coupling mixes them, which can brighten a weak or forbidden transition, though not one that parity forbids.", "The onsets share the error of HSE06's gap. In our tests on 35 oxides of early transition metals to which it gave over 4 eV, HSE06's gap was always wider than the measured one, mostly an edge of absorption, by 1.0 eV on average.", "The remaining notes are on the crystal's structure and ground state.", "In a wide-gap oxide of Ti, V, Nb, Ta, Mo or W, the gap in r²SCAN is typically 0 to 15% below the measured edge of absorption, by our tests."], "caution": "Some of these results are doubtful; see the notes after them.", "values": {"refractive_index_at_long_wavelengths": 2.0, "electronic_permittivity": 4.01, "refractive_index_at_589_nm": 2.04, "refractive_index_at_589_nm_by_polarisation": {"across c": 2.03, "along c": 2.07}, "birefringence_at_long_wavelengths": 0.038, "birefringence_at_589_nm": 0.044, "abbe_number": 36, "onset_of_direct_absorption_at_1_per_μm_eV": 5.13, "onset_above_band_gap_eV": 0.23, "onset_of_direct_absorption_at_10_per_μm_eV": 5.48, "direct_absorption_at_589_nm_per_μm": 0, "efficiency_of_an_ideal_solar_cell_0.5_μm_thick_by_direct_absorption_percent": 0.0}, "structure": {"cell": {"a": 8.467, "c": 5.341}, "sites": [["Y", "6c", 0.0822, 0.3579, 0], ["W", "2b", "1/3", "2/3", 0.4587], ["B", "2a", 0, 0, 0.3329], ["O", "6c", 0.0556, 0.1819, 0.3424], ["O", "6c", 0.1331, 0.6175, 0.2252], ["O", "6c", 0.1982, 0.733, 0.6668]], "relaxed_in": "r²SCAN", "starting_structure": "a guess, made by putting other elements into another crystal's structure, and relaxing or resizing it with learned potentials"}, "ground_state": {"method": "r²SCAN", "program": "dft", "energy_above_hull_meV_per_atom": 9, "magnetic_order": "none"}, "notes_on_the_results": {"notes": ["Every transition is moved up by 1.10 eV, which makes the least direct gap 4.98 eV, as in HSE06. The band gap in HSE06 is 4.90 eV, and without phonons nothing is absorbed between the two.", "The transition across r²SCAN's least direct gap, at Γ, is forbidden or nearly so: its Kane energy 2|p|²/m is under 0.01 eV. The first transition at that point whose mean Kane energy is 1 eV or more lies 0.93 eV higher.", "Up to 12 eV, the mean ε₂, smoothed, has peaks of 4.7 at 6.1 eV and 6.4 at 9.6 eV.", "Spin–orbit coupling, which is left out, narrows the least direct gap by 0.05 eV, and may move the onsets by as much."]}, "run_times": {"this_property": ["HSE06 single point with band energies (28 atoms, 36 k-points, bands at 2 k-points): 55 s on 16 vCPUs (AMD EPYC).", "r²SCAN single point with independent-particle optics, 2 runs (28 atoms, 96 k-points): 88 s (1 k-point for the optics, 86 empty bands) and 40 min (116 empty bands) on 4 vCPUs (AMD EPYC).", "Together these used 3.0 vCPU-hours."]}}